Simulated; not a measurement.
{"formula": "Pt2B", "space_group": "P6_3/mmc", "property": "relaxed structure and ground state", "method": {"name": "r²SCAN+D4", "program": "dft", "in_general": "The crystal is relaxed with density functional theory in a plane-wave PAW code, using r²SCAN+D4, with spin. That is r²SCAN, a meta-GGA functional, with the D4 correction for dispersion forces. DFT starts from a learned potential's guess (PET-MAD or PET-OMat) where that lies near the starting structure, and from the starting structure too where the guess goes far. A few collinear magnetic orders are tried wherever a moment survives, and the relaxation keeps the starting symmetry unless such an order lowers it. All this is at 0 K, for perfectly ordered crystals, without zero-point energy, spin–orbit coupling or a Hubbard U. D4 adds an attraction between pairs of atoms, whose strength goes by their elements, their numbers of neighbours and their estimated charges, and a term for triples. For many elements the pairs' strength can change abruptly with the number of neighbours, which put steps of up to 40 meV per atom in the energies of their measured crystals as we scaled the cells. Such steps turned up with Be, Na, Mg, K, Ca, Cr, Mn, Fe, Co, Ni, Rb, Sr, Tc, Ru, Pd, In, Sn, Cs, Ba, Eu, Re, Os, Tl and Pb, though seldom with some of them. Smaller ones, of up to about 7 meV per atom, also turned up with some of the other elements, most often Mo and W."}, "structure": {"cell": {"a": 2.918, "c": 10.309}, "sites": [["Pt", "4f", "1/3", "2/3", 0.6159], ["B", "2c", "1/3", "2/3", 0.25]], "relaxed_in": "r²SCAN+D4", "starting_structure": "a calculated one from the Materials Project", "before_relaxation": {"space_group": "P6_3/mmc", "cell": {"a": 2.928, "c": 10.357}, "sites": [["Pt", "4f", "1/3", "2/3", 0.6162], ["B", "2c", "1/3", "2/3", 0.25]]}}, "values": {"volume_Å3_per_atom": 12.67, "density_g_per_cm3": 17.52, "formation_energy_eV_per_atom": -0.197, "band_gap_eV": 0.0, "magnetic_order": "none"}, "notes_on_the_results": {"notes": ["Relaxed Pt₂B: space group P6_3/mmc, 6 atoms in the primitive cell, 12.67 Å³ per atom, 17.52 g/cm³", "Neighbours: Pt has 3 B at 2.18 Å and 10 Pt (1 at 2.76 and 9 at 2.92 Å). B has 6 Pt at 2.18 Å [BPt₆ trigonal prism].", "Formation energy: −0.197 eV per atom, from fcc Pt (space group Fm-3m) and α-rhombohedral B (space group R-3m).", "Magnetism: no moments. No lower state came from starting with parallel spins.", "Band gap (r²SCAN+D4): none, so it is a metal. The density of states at the Fermi level, averaged over about 0.1 eV, is 0.60 per eV per atom."], "on_the_method": {"caveats": ["This is the hexagonal structure that was first published. A later study finds Pt₂B to be monoclinic."]}}, "run_times": {"this_calculation": ["r²SCAN+D4 single point, 5 runs (6 atoms): from 5 s (192 k-points, spin-polarised) to 10 s (576 k-points, spin-polarised, light settings) on 4 vCPUs, summing to 35 s.", "r²SCAN+D4 relaxation (6 atoms, 676 k-points, 5 steps): 8 s on 4 vCPUs (Intel Xeon).", "r²SCAN+D4 relaxation (6 atoms, 1,445 k-points, 4 steps): 4 s on 16 vCPUs (AMD EPYC).", "r²SCAN+D4 single point with band energies (6 atoms, 784 k-points, bands at 226 k-points): 10 s on 4 vCPUs (AMD EPYC).", "Together these used 4.6 vCPU-minutes."]}}